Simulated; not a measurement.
{"formula": "GeI2", "space_group": "R-3m", "property": "effective masses", "method": {"name": "r²SCAN+rVV10 without spin–orbit coupling or phonons, as the bare bands' conductivity masses, averaged over each edge's carriers at 300 K", "program": "The DFT code and BoltzTraP2 26.3.1", "known_error": "In our tests against HSE06 with spin–orbit coupling, r²SCAN's mean masses were 8% off for the electrons of 12 semiconductors and 13% off for the holes of nine, which were mostly too light."}, "notes": ["A carrier's mass is the harmonic mean over directions.", "The distance to the next band is the least at one k-point, among the states within 0.1 eV of the edge.", "Spin–orbit coupling on its heavy atoms can change the masses markedly.", "Coordinates of k are in the reciprocal axes of the conventional cell.", "The remaining notes are on the crystal's structure and ground state.", "The gap of a halide in r²SCAN+rVV10 is typically 25 to 35% too narrow, by our tests.", "With spin–orbit coupling a gap in r²SCAN+rVV10 is usually too narrow, so it needn't be nearer the real one than the gap without."], "values": {"electron_mass_mₑ": 0.35, "electron_masses_by_direction_mₑ": {"in the ab plane": 0.25, "along c": 1.9}, "electron_density_of_states_mass_mₑ": 0.46, "effective_density_of_conduction_states_at_300_K_per_cm3": 7.8e+18, "conduction_bottom_at": "zone-boundary point k = (0, 0, 1.5)", "distance_to_the_next_conduction_band_eV": 0.41, "hole_mass_mₑ": 1.2, "hole_masses_by_direction_mₑ": {"in the ab plane": 1.2, "along c": 1.2}, "hole_density_of_states_mass_mₑ": 3.3, "effective_density_of_valence_states_at_300_K_per_cm3": 1.5e+20, "valence_top_at": "near k = (0.03, 0.07, 1.47)", "distance_to_the_next_valence_band_eV": 0.9}, "structure": {"cell": {"a": 4.22, "c": 20.839}, "sites": [["Ge", "3a", 0, 0, 0], ["I", "6c", 0, 0, 0.2494]], "relaxed_in": "r²SCAN+rVV10", "starting_structure": "a calculated one from the Materials Project"}, "ground_state": {"method": "r²SCAN+rVV10", "program": "dft", "energy_above_hull_meV_per_atom": 0, "magnetic_order": "none"}, "notes_on_the_results": {"notes": ["The remaining notes are on the crystal's structure and ground state.", "The crystal's relaxation began in space group P-3m1 with 9 atoms in the primitive cell, and ended within 0.03 Å of the higher symmetry of space group R-3m."]}, "run_times": {"this_property": ["r²SCAN+rVV10 single point with band energies, 7 runs (3 atoms, 108 k-points): from 4 s (bands at 1 k-point) to 10 s (bands at 320 k-points) on 4 vCPUs (AMD EPYC), summing to 56 s.", "BoltzTraP2, band interpolation and Boltzmann transport (3 atoms, 2 bands, 707 irreducible k-points): 48 s on 4 vCPUs (AMD EPYC).", "Together these used 6.9 vCPU-minutes."]}}